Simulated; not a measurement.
{"formula": "MgCdO2", "space_group": "R-3m", "property": "point defect", "of": {"defect": "interstitial Mg"}, "method": {"name": "HSE06 supercell at one k-point, with the atoms held where r²SCAN left them after a search in PBEsol, and corrected for its size", "program": "VASP 6.6.1, with our DFT code for the band gap and the permittivities, and pydefect 0.10.1 for the correction"}, "notes": ["Charges from +2 to 0 were calculated, in a supercell of 72 atoms whose images lie 9.5 Å apart. There, at one mean-value k-point, away from Γ, VASP relaxed seven defect structures with PBEsol, and then, with r²SCAN, the best at each charge that the defect held. A relaxation stops, often at its first step in the second functional, once it is predicted to gain under 4 meV more in the first or 8 meV in the second, and that gain is counted. One that runs out of steps may have up to 50 meV left. The size correction (after Kumagai and Oba) uses a static permittivity of 13.5 to 14.9 by axis.", "Only its likeliest places were calculated, so a lower one may have been missed. Only the nearest neighbours are listed, so longer bonds may be left out.", "The remaining notes are on the crystal's structure and ground state.", "The gap of an oxide of Zn, Cd, In or tetravalent Sn in r²SCAN is often half the real one."], "caution": "Some of these results are doubtful; see the notes after them.", "structure": {"cell": {"a": 3.139, "c": 15.717}, "sites": [["Mg", "3a", 0, 0, 0], ["Cd", "3b", 0, 0, 0.5], ["O", "6c", 0, 0, 0.2604]], "relaxed_in": "r²SCAN", "starting_structure": "a calculated one from the Open Quantum Materials Database"}, "values": {"host_band_gap_eV": 2.93, "stable_charges": [2, 1, 0], "further_charges_may_be_stable": true, "transition_levels": [{"charges": "+2/+1", "above_valence_band_eV": 2.62, "below_conduction_band_eV": 0.31}, {"charges": "+1/0", "above_valence_band_eV": null, "below_conduction_band_eV": null}]}, "ground_state": {"method": "r²SCAN", "program": "our DFT code", "energy_above_hull_meV_per_atom": 59, "magnetic_order": "none"}, "notes_on_the_results": {"notes": ["VASP then ran HSE06 on three of the defect's structures and on the perfect cell, with the atoms held. Those are the states that were stable in r²SCAN or might become so, and the hybrid hasn't tested any other charge. The valence-band top is the perfect cell's highest level, moved by r²SCAN's step from its k-point to the true top, and the gap of 2.9 eV is HSE06's by our DFT code.", "As the Fermi level rises through the gap, the defect's charge goes from +2 to +1, then 0. (+2/+1) lies 2.62 eV above the valence-band top and 0.31 eV below the conduction-band bottom. (+1/0) isn't settled: at a charge of 0, a further electron may well be held like the one before it, but this method can't show by how much. It isn't known whether the defect can turn negative.", "Counting from the valence-band top, the study from r²SCAN's energies, in the same gap, has (+2/+1) at 2.75 eV; (+1/0) not settled.", "At a charge of +2, it has 4 O at 1.92 Å. At a charge of +1, with one unpaired electron, it has 4 O at 1.87 to 1.97 Å.", "These further numbers aren't settled. By HSE06's own states, at +2, +1 and 0, (+1/0) lies 0.04 eV inside the conduction band.", "HSE06 often makes so wide a gap too narrow, by a few tenths of an eV or, in the widest, by over 2 eV, so levels may lie further from one edge or both than is given, and one just inside the true gap may be missed."], "on_the_method": {"known_error": "This sort of defect wasn't checked systematically, but donors' levels deeper than 0.1 eV were 0.3 eV from measured ones on average, and anion vacancies' 0.5 eV."}}, "run_times": {"this_property": ["Our DFT code, r²SCAN single point (4 atoms, 256 k-points): 2 s on 4 vCPUs (Intel Xeon 6975P-C).", "Our DFT code, HSE06 single point with band energies (4 atoms, 256 k-points, bands at 2 k-points): 16 s on 16 vCPUs (AMD EPYC).", "Our DFT code, r²SCAN single point with band energies (4 atoms, 500 k-points, bands at 4 k-points): 9 s on 4 vCPUs (Intel Xeon Platinum 8124M).", "Our DFT code, r²SCAN DFPT Γ-point phonons, permittivity and Born charges with their ground state (4 atoms, 432 k-points, further k-points of its own for the field's response): 20 s on 4 vCPUs (Intel Xeon 6975P-C).", "pydefect, finite-size charge corrections, 9 runs: 2 to 4 s each on 4 vCPUs, summing to 25 s.", "Its runs, timed or not, include those on the perfect crystal, and the semilocal search for the defect's structures."]}}